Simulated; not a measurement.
{"material": "amorphous Si₆₀Na₂₆Ti₁₄ oxide", "family": "silicate glasses and oxynitrides", "design": {"base": "Si", "second": "Ti", "second_percent": 14, "third": "Na", "third_percent": 26, "fourth": null, "fourth_percent": 0, "nitrogen": 0}, "nominal_atomic_percent": {"Na": 9.96, "O": 61.69, "Si": 22.99, "Ti": 5.36}, "method": "One cell of this glass, which learned potentials quenched from the melt and DFT then relaxed. One cell's values scatter about the glass's. Springs kept the hot anions from pairing. So fast a quench leaves more disorder than a real glass has, and the composition may really crystallise or unmix. VASP then calculated the cells in r²SCAN+rVV10 at one k-point, without spin. A cell counts as relaxed if no force is over 0.15 eV/Å. A learned potential proposes how the ions follow a strain or a field, and directions in which it slides are pinned. That can leave one cell's modulus a fifth too high. The moduli are Voigt's averages, an upper bound. Neighbours are counted within 1.32 times the cation's usual distance to its three nearest anions, and their means are over the cations. The mean bond length averages each kind of bond's median. The formation energy is from the elements' crystals and molecules, whose runs had their own cutoff and k-meshes, with no correction. The electrons' responses are plain r²SCAN's. The spectrum is of independent electrons on a finer mesh, with the empty bands raised by HSE06's shift. Tauc's line is fitted where α is 30,000 to 200,000 per cm, and no gap is given where it ends well below the cells' lowest transitions. The index is at 633 nm, from ε∞ in a finite field, with that spectrum's dispersion.", "check_against_measurements": {"summary": "Against measurements on dense films and bulk glasses of oxides and oxynitrides, this method's mean error, and its root-mean-square error in a change, were: density 1% low and 5% (45 cases); Young's modulus 18% low and 21% (29 cases); index 1% high and 3% (34 cases); dielectric constant κ 3% low and 37% (76 cases); Tauc gap 13% low and 23% (31 cases, and 1 with no value). Over amorphous materials of all sorts, they were 1% high and 2% for 50 bond lengths, and 1% high and 13% for 53 coordination numbers. No formation energy or thermal conductivity was compared.", "properties": {"density": {"bar": "met", "least_change_taken_as_resolved": "12%"}, "Young's modulus": {"bar": "missed, with an error in a change of 21% (23% among films), against a bar of 11% and 64% for predicting no change", "least_change_taken_as_resolved": "26%"}, "refractive index": {"bar": "missed, with an error in a change of 4.1% among films, against a bar of 3.5% and 19% for predicting no change", "least_change_taken_as_resolved": "7%"}, "dielectric constant κ": {"bar": "missed, with an error in a change of 37% (45% among films), against a bar of 15% and 90% for predicting no change", "least_change_taken_as_resolved": "57%"}, "Tauc gap": {"bar": "missed, with an error in a change of 23%, against a bar of 9% and 39% for predicting no change", "least_change_taken_as_resolved": "26%"}, "mean bond length": {"bar": "missed, with an error in a change of 2.7% among films, against a bar of 2% and 22% for predicting no change", "least_change_taken_as_resolved": "4%"}, "mean coordination number": {"bar": "missed, with an error in a change of 13% (15% among films), against a bar of 10% and 69% for predicting no change", "least_change_taken_as_resolved": "17%"}}}, "atoms_in_the_cell": {"Na": 10, "O": 61, "Si": 23, "Ti": 5}, "density_g_per_cm3": 2.47, "youngs_modulus_gpa": 56.987, "mean_coordination": 4.632, "mean_bond_length_angstrom": 1.954, "formation_energy_ev_per_atom": -2.904, "static_dielectric_constant": 6.249, "refractive_index": 1.575, "tauc_gap_ev": 5.176, "bulk_modulus_gpa": 39.382, "shear_modulus_gpa": 22.635, "electronic_dielectric_constant": 2.431, "hse06_gap_between_levels_at_gamma_ev": 4.159, "failures": [], "structure_from_the_learned_potential": {"cubic_cell_side_angstrom": 11.21, "positions_angstrom": {"Na": [[2.664, 10.482, 2.411], [7.33, 3.658, 3.678], [1.345, 1.667, 0.583], [7.182, 9.467, 5.852], [9.573, 1.127, 7.321], [4.754, 7.261, 1.03], [5.589, 3.085, 10.366], [9.663, 10.159, 1.267], [3.405, 0.272, 9.918], [8.825, 1.307, 11.066]], "O": [[3.984, 8.767, 3.581], [6.08, 5.929, 8.873], [4.26, 1.788, 8.208], [2.285, 2.691, 5.368], [4.941, 8.804, 10.602], [2.475, 6.755, 4.559], [10.266, 1.3, 1.536], [6.46, 10.912, 9.496], [4.942, 10.188, 1.739], [0.498, 1.266, 6.674], [3.469, 1.534, 2.016], [10.171, 8.217, 8.243], [7.633, 4.268, 10.091], [9.179, 10.491, 9.237], [2.73, 3.774, 3.033], [8.549, 6.777, 6.684], [4.958, 4.475, 4.174], [6.876, 6.474, 0.221], [11.179, 3.654, 6.253], [5.672, 1.19, 0.414], [5.161, 10.556, 6.995], [8.587, 4.32, 7.592], [7.58, 0.179, 7.322], [4.05, 4.288, 9.149], [2.811, 2.352, 10.326], [9.193, 4.696, 5.043], [6.818, 5.029, 5.759], [11.138, 9.344, 10.439], [10.11, 10.963, 3.622], [4.442, 5.33, 6.829], [3.463, 8.621, 6.184], [3.353, 9.487, 8.661], [8.496, 6.673, 9.361], [6.741, 2.596, 8.296], [7.773, 5.668, 2.717], [0.698, 10.143, 5.378], [9.534, 7.738, 1.669], [0.753, 6.593, 2.209], [2.013, 10.756, 0.22], [2.35, 8.207, 10.769], [1.073, 1.172, 3.247], [10.114, 2.456, 4.038], [5.119, 6.974, 5.003], [6.448, 8.18, 2.675], [5.922, 1.589, 3.078], [7.526, 10.009, 0.624], [9.235, 2.299, 9.197], [0.678, 9.037, 1.599], [6.005, 10.404, 4.174], [5.085, 3.543, 1.662], [0.423, 4.679, 3.924], [3.735, 6.918, 8.97], [2.616, 11.047, 6.844], [5.965, 1.567, 5.651], [0.389, 10.386, 8.084], [7.561, 8.804, 8.095], [3.802, 0.646, 4.382], [3.629, 5.858, 2.258], [10.76, 8.402, 3.863], [9.338, 9.692, 5.834], [1.964, 3.191, 7.926]], "Si": [[8.693, 7.614, 8.065], [1.308, 9.367, 0.104], [8.322, 5.222, 6.307], [7.261, 5.859, 9.998], [3.221, 2.87, 8.911], [10.532, 9.597, 8.978], [10.432, 9.762, 4.734], [4.555, 5.633, 8.431], [5.43, 9.372, 3.021], [1.247, 2.719, 6.585], [3.646, 8.339, 9.765], [10.991, 7.885, 2.352], [4.202, 4.434, 2.709], [8.127, 3.316, 8.797], [1.033, 10.948, 6.718], [3.722, 9.912, 7.131], [5.303, 5.436, 5.457], [10.633, 1.198, 3.065], [5.012, 1.847, 1.721], [3.706, 7.777, 4.84], [5.418, 0.726, 4.387], [10.556, 3.861, 4.773], [7.671, 10.379, 8.569]], "Ti": [[1.833, 5.635, 3.257], [7.753, 7.062, 1.83], [2.616, 1.931, 3.73], [5.987, 10.389, 0.103], [5.89, 1.154, 7.452]]}}, "structure_relaxed_by_dft": {"cubic_cell_side_angstrom": 11.203, "positions_angstrom": {"Na": [[2.68, 10.479, 2.422], [7.318, 3.619, 3.705], [1.323, 1.681, 0.578], [7.109, 9.445, 5.87], [9.544, 1.242, 7.221], [4.757, 7.278, 1.041], [5.589, 3.102, 10.362], [9.643, 10.139, 1.33], [3.45, 0.265, 9.941], [8.826, 1.21, 11.042]], "O": [[4.004, 8.769, 3.559], [6.078, 5.902, 8.861], [4.252, 1.773, 8.191], [2.315, 2.732, 5.374], [4.953, 8.816, 10.594], [2.471, 6.764, 4.546], [10.252, 1.269, 1.561], [6.431, 10.945, 9.464], [4.963, 10.21, 1.727], [0.492, 1.256, 6.59], [3.466, 1.532, 2.035], [10.15, 8.238, 8.237], [7.65, 4.267, 10.091], [9.15, 10.491, 9.25], [2.722, 3.771, 3.018], [8.514, 6.77, 6.689], [4.941, 4.45, 4.17], [6.862, 6.456, 0.227], [11.175, 3.65, 6.261], [5.662, 1.202, 0.395], [5.167, 10.572, 6.963], [8.587, 4.298, 7.583], [7.588, 0.197, 7.301], [4.03, 4.281, 9.122], [2.867, 2.34, 10.358], [9.192, 4.701, 5.043], [6.81, 4.999, 5.754], [11.132, 9.354, 10.435], [10.09, 10.939, 3.664], [4.431, 5.338, 6.812], [3.498, 8.618, 6.168], [3.372, 9.494, 8.644], [8.478, 6.689, 9.357], [6.731, 2.604, 8.303], [7.718, 5.642, 2.748], [0.648, 10.067, 5.412], [9.517, 7.695, 1.653], [0.751, 6.556, 2.176], [2.018, 10.761, 0.236], [2.357, 8.222, 10.753], [1.069, 1.16, 3.291], [10.096, 2.449, 4.053], [5.131, 6.959, 4.971], [6.471, 8.194, 2.648], [5.93, 1.59, 3.06], [7.548, 10.08, 0.595], [9.235, 2.274, 9.193], [0.673, 9.015, 1.596], [6.023, 10.412, 4.167], [5.082, 3.544, 1.643], [0.435, 4.664, 3.926], [3.747, 6.921, 8.965], [2.6, 11.029, 6.818], [6.006, 1.593, 5.641], [0.363, 10.429, 8.092], [7.533, 8.814, 8.096], [3.819, 0.662, 4.396], [3.63, 5.865, 2.263], [10.741, 8.363, 3.842], [9.259, 9.575, 5.806], [1.933, 3.12, 7.957]], "Si": [[8.671, 7.628, 8.054], [1.308, 9.37, 0.109], [8.311, 5.212, 6.307], [7.257, 5.853, 9.99], [3.218, 2.847, 8.92], [10.512, 9.617, 8.981], [10.385, 9.698, 4.742], [4.547, 5.626, 8.416], [5.451, 9.384, 3.009], [1.253, 2.708, 6.575], [3.658, 8.347, 9.752], [10.983, 7.848, 2.334], [4.197, 4.431, 2.695], [8.131, 3.305, 8.802], [1.015, 10.931, 6.704], [3.728, 9.919, 7.11], [5.3, 5.421, 5.442], [10.617, 1.178, 3.097], [5.005, 1.85, 1.712], [3.718, 7.772, 4.82], [5.437, 0.744, 4.389], [10.552, 3.858, 4.777], [7.657, 10.396, 8.555]], "Ti": [[1.834, 5.632, 3.252], [7.743, 7.025, 1.838], [2.615, 1.937, 3.745], [5.992, 10.421, 0.089], [5.891, 1.167, 7.449]]}}, "run_times": ["melt and quench on the learned potential PET-MAD-S 1.6 (with VASP's single points, to correct its pressure), 6 runs (99 to 102 atoms): 5,541 to 7,692 s each on 4 vCPUs (AMD EPYC).", "r²SCAN+rVV10 relaxation in VASP, 6 runs (99 to 102 atoms): 1,081 to 4,453 s each on 16 vCPUs (AMD EPYC, Intel Xeon).", "r²SCAN response to a field in VASP, 4 runs (99 to 102 atoms): 968 to 2,199 s each on 16 vCPUs (AMD EPYC, Intel Xeon).", "r²SCAN response to a field in VASP (again, by damped steps, as the Born charges had missed their sum rule), 3 runs (99 atoms): 1,730 to 3,567 s each on 16 vCPUs (AMD EPYC, Intel Xeon).", "r²SCAN+rVV10 force constants in VASP, 4 runs (99 to 102 atoms): 911 to 1,571 s each on 16 vCPUs (AMD EPYC, Intel Xeon).", "r²SCAN+rVV10 elastic constants in VASP, 6 runs (99 to 102 atoms): 1,613 to 3,053 s each on 16 vCPUs (AMD EPYC, Intel Xeon).", "HSE06 levels in VASP, 4 runs (99 to 102 atoms): 195 to 271 s each on 16 vCPUs (AMD EPYC).", "r²SCAN optical spectrum in VASP, 4 runs (99 to 102 atoms): 402 to 1,149 s each on 16 vCPUs (AMD EPYC, Intel Xeon)."]}